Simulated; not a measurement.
{"material": "amorphous Sb₂₄Ge₁₄Te₆₂", "family": "selector and phase-change alloys", "design": {"base": "Te", "second": "Sb", "second_percent": 24, "third": "Ge", "third_percent": 14, "fourth": null, "fourth_percent": 0}, "nominal_atomic_percent": {"Ge": 14.0, "Sb": 24.0, "Te": 62.0}, "method": "One cell of this glass, which learned potentials quenched from the melt and DFT then relaxed. One cell's values scatter about the glass's. The melts were cooled under a load, which was chosen to bring six trial glasses near their measured densities. So fast a quench leaves more disorder than a real glass has, and the composition may really crystallise or unmix. The cells were relaxed in r²SCAN+rVV10 at one k-point, without spin, first by VASP and then more tightly by our DFT code, which moved this cell's atoms by up to 0.65 Å. The density, the neighbours, the spectrum and HSE06's levels are our DFT code's, of the cells as it left them. The moduli, the formation energy and any dielectric constant are VASP's, of the cells as VASP had left them. A cell counts as relaxed if no force is over 0.15 eV/Å. A learned potential proposes how the ions follow a strain or a field, and directions in which it slides are pinned. That can leave one cell's modulus a fifth too high. The moduli are Voigt's averages, an upper bound. Neighbours are counted within 0.4 Å of the sum of their covalent radii but not across four-membered rings, and their means are over the atoms. The mean bond length averages each kind of bond's median. The formation energy is from the elements' crystals and molecules, whose runs had their own cutoff and k-meshes, with no correction. The electrons' responses are plain r²SCAN's. The spectrum is our DFT code's, of independent electrons on a 2×2×2 mesh, with the empty bands raised by HSE06's shift. Tauc's line is fitted where α is 100,000 to 400,000 per cm. The index is at 1550 nm, from that spectrum alone. The index leaves out the defects' absorption, below the Tauc gap or under 0.25 eV in r²SCAN. A nearly gapless cell's index can be a fifth from the others'.", "check_against_measurements": {"summary": "Against measurements on chalcogenide films and glasses, this method's mean error, and its root-mean-square error in a change, were: density 3% low and 4% (32 cases, and 1 with no value); Young's modulus 14% low and 20% (32 cases); index 7% high and 11% (18 cases); dielectric constant κ 4% high and 24% (8 cases, and 2 with no value); Tauc gap 22% low and 29% (27 cases). Over amorphous materials of all sorts, they were 1% high and 2% for 50 bond lengths, and 1% high and 13% for 53 coordination numbers. Between like materials the Tauc gap did no better than predicting no change. There were too few cases to judge dielectric constant κ. No formation energy or thermal conductivity was compared. The check didn't have our DFT code's relaxation, spectra and levels, so the errors with those are untested.", "properties": {"density": {"bar": "met", "least_change_taken_as_resolved": "10%"}, "Young's modulus": {"bar": "missed, with an error in a change of 20%, against a bar of 13% and 44% for predicting no change", "least_change_taken_as_resolved": "22%"}, "refractive index": {"bar": "missed, with an error in a change of 11%, against a bar of 3.5% and 22% for predicting no change", "least_change_taken_as_resolved": "13%"}, "mean bond length": {"bar": "missed, with an error in a change of 2.7% among films, against a bar of 2% and 22% for predicting no change", "least_change_taken_as_resolved": "4%"}, "mean coordination number": {"bar": "missed, with an error in a change of 13% (15% among films), against a bar of 10% and 69% for predicting no change", "least_change_taken_as_resolved": "17%"}}, "failed": {"Tauc gap, between like materials": "an error in a change of 29%, against a bar of 9% and 24% for predicting no change"}}, "atoms_in_the_cell": {"Ge": 14, "Sb": 24, "Te": 62}, "density_g_per_cm3": 5.727, "youngs_modulus_gpa": null, "mean_coordination": 2.7, "mean_bond_length_angstrom": 2.814, "formation_energy_ev_per_atom": 0.018, "refractive_index": 4.822, "tauc_gap_ev": 0.683, "bulk_modulus_gpa": null, "shear_modulus_gpa": null, "hse06_gap_between_levels_at_gamma_ev": 0.773, "failures": ["It gave no response to a field. As VASP had left it, its gap in r²SCAN is under 0.25 eV, which is too narrow for a finite field."], "structure_from_the_learned_potential": {"cubic_cell_side_angstrom": 14.979, "positions_angstrom": {"Ge": [[9.289, 8.009, 13.243], [12.399, 6.182, 6.04], [6.387, 2.92, 10.969], [5.61, 12.541, 3.156], [3.848, 11.496, 5.038], [3.719, 2.209, 8.291], [11.664, 11.634, 12.777], [0.273, 1.157, 12.15], [8.438, 2.297, 14.018], [9.251, 13.012, 0.837], [10.354, 9.996, 14.247], [5.924, 12.377, 8.534], [12.937, 6.933, 12.055], [13.657, 12.701, 9.695]], "Sb": [[8.898, 0.386, 3.655], [0.61, 8.39, 14.244], [10.132, 13.555, 7.798], [8.419, 11.523, 5.474], [12.209, 9.994, 8.169], [12.368, 2.835, 4.182], [2.347, 12.55, 11.586], [7.857, 13.074, 11.812], [4.821, 1.838, 0.73], [14.964, 4.168, 13.063], [12.584, 1.735, 8.448], [5.444, 6.821, 11.656], [1.796, 12.969, 1.534], [8.981, 7.625, 7.924], [4.436, 8.799, 2.627], [0.414, 9.846, 5.834], [1.562, 8.646, 10.465], [13.083, 10.583, 2.674], [4.995, 1.931, 4.863], [12.735, 14.447, 1.811], [4.012, 5.963, 0.211], [5.116, 5.453, 7.924], [8.768, 4.241, 5.582], [0.931, 2.098, 2.629]], "Te": [[7.179, 14.443, 1.414], [4.394, 8.119, 9.352], [2.01, 7.292, 1.725], [14.617, 13.458, 12.162], [10.683, 5.416, 3.887], [4.07, 11.378, 0.98], [11.515, 14.386, 10.141], [10.978, 1.657, 1.667], [7.279, 10.294, 3.201], [10.674, 5.34, 7.964], [14.189, 4.39, 2.641], [10.432, 12.633, 3.135], [14.675, 14.427, 7.89], [13.993, 0.309, 4.26], [2.454, 3.337, 0.335], [3.696, 0.164, 2.786], [8.546, 6.395, 0.191], [10.208, 4.263, 14.606], [7.989, 11.096, 14.661], [10.828, 13.959, 13.987], [6.76, 10.224, 7.388], [7.191, 5.367, 9.911], [14.271, 8.264, 3.798], [3.083, 4.274, 9.723], [14.338, 8.09, 7.921], [10.298, 1.073, 6.43], [10.608, 8.957, 6.006], [5.449, 11.671, 11.01], [5.766, 8.358, 0.157], [6.267, 3.866, 13.513], [14.113, 5.156, 10.489], [8.928, 1.896, 11.303], [4.333, 14.723, 13.828], [2.326, 1.783, 6.166], [1.673, 11.234, 9.192], [11.239, 8.794, 1.454], [11.431, 3.438, 10.782], [3.605, 4.378, 4.471], [14.89, 0.786, 0.319], [10.486, 6.954, 11.245], [0.319, 1.763, 9.515], [9.722, 11.186, 10.863], [6.927, 14.041, 5.429], [12.665, 2.094, 12.925], [7.471, 2.973, 3.264], [3.695, 0.064, 9.846], [7.561, 14.359, 9.156], [3.122, 9.019, 5.934], [2.78, 9.877, 12.827], [7.329, 8.923, 11.79], [1.425, 12.434, 4.303], [13.87, 9.329, 11.809], [14.636, 11.172, 0.393], [5.409, 5.865, 2.855], [13.353, 6.1, 14.53], [6.238, 2.639, 7.541], [7.246, 6.71, 5.839], [13.847, 3.841, 6.57], [2.113, 6.317, 12.701], [3.922, 13.283, 7.124], [12.796, 12.169, 6.444], [3.356, 1.711, 12.099]]}}, "structure_relaxed_by_dft": {"cubic_cell_side_angstrom": 15.089, "positions_angstrom": {"Ge": [[9.502, 7.942, 13.441], [12.657, 6.474, 6.023], [6.397, 2.919, 10.719], [5.607, 12.802, 3.137], [3.839, 11.326, 5.087], [3.877, 2.29, 8.296], [11.957, 11.561, 13.123], [0.553, 1.236, 11.959], [8.488, 2.049, 13.65], [9.275, 13.095, 0.93], [10.493, 9.957, 14.524], [6.306, 12.279, 8.736], [13.069, 6.895, 12.224], [13.749, 12.843, 9.956]], "Sb": [[8.876, 0.61, 3.669], [0.301, 8.513, 14.439], [10.172, 13.658, 7.93], [8.162, 11.613, 5.58], [12.398, 10.078, 8.362], [12.534, 3.01, 4.308], [2.669, 12.694, 11.496], [8.079, 13.099, 12.119], [4.702, 1.795, 0.738], [14.562, 3.041, 13.681], [12.846, 1.692, 8.338], [5.745, 6.784, 11.886], [1.796, 13.216, 1.785], [9.171, 7.762, 7.946], [4.29, 9.214, 2.542], [0.36, 9.673, 5.879], [1.738, 8.609, 10.762], [12.971, 10.484, 2.874], [5.021, 2.307, 4.804], [12.607, 14.541, 2.014], [4.086, 6.207, 0.198], [5.171, 5.738, 8.052], [9.087, 4.431, 5.527], [0.826, 2.136, 2.484]], "Te": [[7.173, 14.592, 1.444], [4.616, 8.187, 9.683], [1.93, 7.333, 1.666], [14.976, 13.762, 12.234], [10.966, 5.611, 3.816], [4.004, 11.705, 0.929], [11.682, 14.598, 10.178], [10.82, 1.657, 1.835], [7.152, 10.46, 3.18], [10.919, 5.505, 7.931], [14.054, 4.251, 2.268], [10.38, 12.881, 3.307], [14.734, 14.185, 7.825], [14.139, 0.424, 4.273], [2.432, 3.42, 0.2], [3.594, 0.181, 2.872], [8.54, 6.186, 0.035], [10.169, 4.145, 14.212], [8.104, 11.176, 14.707], [11.019, 13.911, 14.247], [6.655, 10.027, 7.399], [7.341, 5.414, 9.926], [14.338, 8.131, 3.765], [3.229, 4.392, 9.7], [14.426, 8.097, 8.056], [10.442, 1.004, 6.491], [10.835, 9.172, 6.103], [5.679, 11.682, 11.217], [5.716, 8.583, 0.187], [6.22, 3.526, 13.396], [14.419, 4.968, 10.989], [8.916, 1.908, 10.839], [4.098, 14.814, 13.963], [2.492, 1.638, 6.251], [2.153, 11.423, 9.061], [10.825, 8.987, 1.848], [11.873, 3.65, 10.526], [3.538, 4.655, 4.404], [14.828, 0.667, 0.272], [10.645, 6.988, 11.331], [0.491, 1.765, 9.443], [9.987, 11.329, 11.066], [6.584, 14.013, 5.691], [12.174, 1.847, 12.708], [7.57, 3.297, 3.236], [4.145, 0.292, 10.025], [7.785, 14.542, 9.395], [3.046, 8.93, 6.126], [2.673, 10.202, 12.921], [7.592, 8.921, 11.959], [1.406, 12.346, 4.428], [13.992, 9.282, 11.775], [14.346, 11.158, 0.527], [5.319, 6.16, 2.864], [13.152, 6.704, 14.79], [6.307, 2.812, 7.395], [7.516, 6.793, 5.816], [14.072, 4.021, 6.523], [1.854, 6.408, 12.607], [4.102, 13.064, 7.374], [12.999, 12.26, 6.558], [3.177, 1.764, 12.263]]}}, "structure_as_vasp_had_left_it": {"cubic_cell_side_angstrom": 15.083, "positions_angstrom": {"Ge": [[9.371, 7.977, 13.456], [12.665, 6.41, 6.019], [6.369, 2.954, 10.81], [5.572, 12.749, 3.109], [3.806, 11.565, 5.035], [3.866, 2.275, 8.31], [11.771, 11.576, 12.819], [0.442, 1.231, 12.031], [8.416, 2.359, 13.829], [9.272, 13.125, 0.795], [10.427, 10.037, 14.355], [6.023, 12.326, 8.626], [12.969, 6.818, 12.243], [13.668, 12.8, 10.023]], "Sb": [[8.939, 0.503, 3.651], [0.446, 8.139, 14.465], [10.201, 13.526, 7.94], [8.301, 11.651, 5.495], [12.473, 9.957, 8.391], [12.544, 2.949, 4.282], [2.441, 12.598, 11.691], [7.953, 13.126, 11.931], [4.943, 1.97, 0.738], [14.576, 3.409, 13.526], [12.759, 1.654, 8.373], [5.543, 6.836, 11.776], [1.661, 13.114, 1.652], [9.19, 7.703, 7.964], [4.355, 9.089, 2.618], [0.44, 9.832, 5.905], [1.636, 8.638, 10.728], [13.133, 10.728, 2.761], [5.01, 2.107, 4.813], [12.722, 14.578, 1.879], [4.107, 6.109, 0.229], [5.168, 5.656, 7.93], [9.082, 4.387, 5.497], [0.983, 2.141, 2.532]], "Te": [[7.15, 14.571, 1.378], [4.47, 8.214, 9.517], [1.99, 7.229, 1.764], [14.814, 13.742, 12.346], [10.998, 5.594, 3.821], [3.956, 11.593, 1.001], [11.562, 14.561, 10.23], [10.912, 1.656, 1.778], [7.184, 10.445, 3.158], [10.96, 5.467, 7.97], [14.324, 4.399, 2.62], [10.382, 12.84, 3.165], [14.715, 14.209, 7.925], [14.15, 0.4, 4.236], [2.531, 3.353, 0.192], [3.749, 0.252, 2.774], [8.62, 6.352, 0.282], [10.237, 4.293, 14.454], [8.028, 11.218, 14.647], [10.994, 13.91, 14.083], [6.734, 10.155, 7.411], [7.247, 5.438, 9.943], [14.319, 8.338, 3.798], [3.163, 4.428, 9.593], [14.593, 8.075, 8.017], [10.451, 0.906, 6.445], [10.91, 9.045, 6.124], [5.544, 11.693, 11.111], [5.733, 8.536, 0.222], [6.228, 3.9, 13.451], [14.215, 4.926, 10.848], [8.867, 1.897, 11.107], [4.707, 15.008, 13.856], [2.454, 1.657, 6.24], [1.708, 11.275, 9.346], [11.198, 9.024, 1.573], [11.605, 3.562, 10.612], [3.578, 4.519, 4.462], [14.848, 0.883, 0.281], [10.523, 6.928, 11.404], [0.428, 1.708, 9.477], [9.806, 11.261, 10.88], [6.823, 14.082, 5.516], [12.197, 1.966, 12.894], [7.597, 3.206, 3.263], [4.015, 0.23, 9.986], [7.643, 14.39, 9.191], [3.157, 9.105, 6.016], [2.658, 10.044, 13.018], [7.453, 8.931, 11.963], [1.352, 12.528, 4.412], [13.919, 9.192, 11.877], [14.705, 11.247, 0.499], [5.375, 6.056, 2.943], [13.279, 6.162, 14.752], [6.325, 2.816, 7.509], [7.542, 6.771, 5.795], [14.006, 3.859, 6.621], [1.961, 6.304, 12.827], [3.998, 13.262, 7.214], [13.014, 12.175, 6.623], [3.129, 1.678, 12.276]]}}, "notes_on_the_results": {"why_null": "Values of youngs_modulus_gpa, bulk_modulus_gpa and shear_modulus_gpa that aren't known to be sound are left out."}, "run_times": ["melt and quench on a learned NEP in LAMMPS, and an anneal on PET-MAD-S 1.6, 6 runs (100 atoms): 1,025 to 1,395 s each on 4 vCPUs (AMD EPYC).", "r²SCAN+rVV10 relaxation in our DFT code, 6 runs (100 atoms): 65 to 432 s each on 8 vCPUs (AMD EPYC, Intel Xeon).", "r²SCAN optical spectrum and HSE06 levels in our DFT code, 6 runs (100 atoms): 132 to 216 s each on 16 vCPUs (AMD EPYC, Intel Xeon)."]}